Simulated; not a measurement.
{"formula": "Ca3Sc2Ge3O12", "space_group": "Ia-3d", "property": "spin–orbit splittings at the band edges", "method": {"name": "r²SCAN with spin–orbit coupling", "program": "dft", "known_error": "In our tests on 11 semiconductors with no atom heavier than tellurium, r²SCAN's split-off energies were typically 5% under the measured ones (in Carrier and Wei, arXiv:cond-mat/0403409), while its gaps are usually too narrow, and its spin splittings have had only one test against measurement (Sakano et al., arXiv:1205.3005)."}, "notes": ["The bands, and so the gap, were made self-consistent with spin–orbit coupling, with no atom moved.", "The crystal has an inversion, which with time reversal keeps every level twofold, so no band's spins are split.", "The remaining notes are on the crystal's structure and ground state.", "The gap in r²SCAN is typically 20 to 30% too narrow, by our tests."], "structure": {"cell": {"a": 12.511}, "sites": [["Ca", "24c", 0.125, 0, 0.25], ["Sc", "16a", 0, 0, 0], ["Ge", "24d", 0.375, 0, 0.25], ["O", "96h", 0.0349, 0.0528, 0.6552]], "relaxed_in": "r²SCAN", "starting_structure": "a measured one from the Crystallography Open Database"}, "values": {"r²SCAN_gap_without_the_coupling_eV": 4.3, "r²SCAN_gap_with_the_coupling_eV": 4.3, "valence_top_at": "H", "conduction_bottom_at": "Γ", "valence_spin_splitting_meV": 0, "valence_spin_splitting_coefficient_α_eV_Å": 0, "conduction_spin_splitting_meV": 0, "conduction_spin_splitting_coefficient_α_eV_Å": 0}, "ground_state": {"method": "r²SCAN", "program": "dft", "energy_above_hull_meV_per_atom": 0, "magnetic_order": "none"}, "notes_on_the_results": {"notes": ["Without the coupling, neither edge is a threefold level that lies clear of the other bands, so no split-off energy is given."]}, "run_times": {"this_property": ["r²SCAN+SOC single point with band energies (80 atoms, 3×3×3 k-mesh, with a search for the band edges over many further k-points): 85 s on 16 vCPUs (AMD EPYC)."]}}